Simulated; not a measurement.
{"material": "amorphous Hf₇₀Si₃₀ oxynitride with 50% N", "nominal_atomic_percent": {"Hf": 26.92, "N": 30.77, "O": 30.77, "Si": 11.54}, "how_its_cells_were_made": "The learned potential PET-MAD-S 1.6 cooled 6 melts of about 104 atoms (starting temperature 4300 to 4500 K) at 94 to 99 K/ps, with its pressure corrected to DFT's, to 45% of their starting temperature, and then to 300 K in a few ps. VASP, in r²SCAN+rVV10 without spin, then relaxed each glass's atoms and volume at 0 K. Springs kept the hot anions from pairing. So fast a quench leaves more disorder than a real glass has, and the composition may really crystallise or unmix.", "cell": "Number 6 of 6. One cell's values scatter about the glass's.", "atoms_in_the_cell": {"Hf": 28, "N": 32, "O": 32, "Si": 12}, "structure": {"method": "A learned potential's quench, last relaxed in r²SCAN+rVV10 by our DFT code.", "cubic_cell_side_angstrom": 10.903, "positions_angstrom": {"Hf": [[6.4, 6.54, 5.37], [1.94, 6.46, 4.78], [7.95, 1.13, 4.04], [7.79, 9.18, 4.36], [4.34, 3.9, 5.16], [5.92, 10.0, 1.95], [6.59, 9.8, 7.21], [8.41, 3.29, 1.01], [6.47, 4.12, 7.4], [10.16, 6.57, 10.47], [1.1, 9.62, 0.33], [3.73, 9.58, 5.92], [2.41, 6.34, 10.63], [8.6, 4.34, 4.81], [7.84, 6.38, 2.33], [3.61, 1.23, 10.81], [4.92, 4.8, 10.85], [4.34, 6.61, 8.15], [0.95, 2.82, 5.35], [1.19, 3.76, 1.57], [9.67, 9.77, 9.23], [2.73, 3.52, 8.11], [1.42, 8.15, 7.74], [4.53, 8.84, 10.38], [4.16, 6.71, 2.38], [0.01, 9.99, 3.81], [2.96, 1.43, 3.26], [8.73, 1.52, 7.29]], "N": [[0.28, 6.88, 6.3], [9.68, 6.67, 1.56], [10.9, 8.11, 9.2], [4.51, 3.02, 7.24], [6.94, 5.15, 0.88], [1.24, 7.61, 0.98], [1.55, 10.17, 2.35], [4.29, 8.84, 1.89], [2.13, 2.3, 9.68], [3.01, 10.23, 10.59], [10.06, 2.25, 8.88], [1.19, 1.79, 7.26], [8.16, 7.01, 9.86], [5.27, 1.35, 9.43], [3.45, 5.01, 9.27], [4.84, 10.9, 7.01], [6.22, 10.11, 10.85], [0.26, 7.73, 3.78], [10.51, 4.4, 5.51], [8.93, 4.52, 10.18], [8.49, 6.65, 4.61], [6.15, 5.13, 9.19], [1.81, 9.86, 6.76], [5.77, 8.13, 8.54], [4.64, 0.79, 1.91], [6.59, 4.23, 5.3], [6.12, 8.58, 5.6], [1.99, 4.66, 6.45], [4.5, 6.87, 0.27], [2.91, 7.75, 9.11], [9.15, 10.69, 3.31], [3.41, 10.45, 4.18]], "O": [[2.9, 7.87, 3.64], [0.76, 5.12, 10.85], [5.87, 6.38, 3.35], [4.91, 5.59, 6.49], [10.15, 10.84, 7.3], [8.5, 3.74, 7.57], [3.16, 5.07, 1.29], [2.49, 2.22, 1.41], [2.96, 2.4, 5.08], [4.68, 2.87, 3.41], [8.28, 8.71, 7.88], [3.5, 5.39, 4.08], [1.14, 2.71, 3.38], [5.12, 3.02, 0.77], [10.3, 2.97, 1.25], [6.74, 2.01, 7.33], [3.1, 7.51, 6.37], [0.53, 0.05, 9.5], [6.5, 10.71, 3.78], [7.62, 1.74, 10.88], [7.32, 8.43, 2.56], [0.54, 0.62, 5.06], [1.02, 5.51, 2.86], [9.01, 2.29, 5.34], [8.53, 4.38, 2.88], [7.39, 6.31, 7.21], [7.07, 2.22, 2.5], [9.95, 9.76, 0.24], [7.79, 0.16, 8.79], [10.74, 4.98, 8.28], [9.65, 8.97, 5.3], [7.8, 0.0, 5.92]], "Si": [[9.62, 3.85, 8.8], [7.38, 7.45, 8.44], [0.36, 5.22, 6.73], [3.01, 9.41, 2.91], [0.76, 0.25, 6.67], [10.04, 7.39, 5.06], [0.31, 6.9, 2.25], [7.5, 5.49, 10.2], [6.72, 0.65, 10.07], [0.75, 1.6, 8.99], [5.18, 1.5, 7.74], [5.46, 2.23, 2.14]]}}, "density": {"method": "The volume that VASP's r²SCAN+rVV10 gave after the learned potential's quench.", "known_error": "It was 4% from the measured density (root mean square) in 45 oxide glasses and dense films.", "g_per_cm3": 8.07}, "thermal_conductivity": {"method": "Calculated by the harmonic theory of Allen and Feldman, in r²SCAN+rVV10 without spin, by our plane-wave PAW DFT code. That relaxed the cell's atoms again at its volume, to 0.003 eV/Å, and found its force constants by perturbation theory, at 500 eV and Γ. They were interpolated to 4×4×4 wavevectors, with the long-ranged forces of the Born charges. A mode's diffusivity sums its couplings to the others by the heat flux, and we gave that sum's delta function a Gaussian's standard deviation of 1.3 meV, which is four spacings of the lower half of the modes. The modes have Bose–Einstein statistics, and the structure is frozen at every temperature. Anharmonicity, the long free paths of sound waves, any electrons' heat and a film's interfaces are left out.", "known_error": "It usually reads low, and it failed its check on films. For about 55 bulk oxide glasses at room temperature, it gave a median 0.8 of the measured value, and 0.65 to 1.1 for eight in ten. About a quarter of those were measured as diffusivities, which we multiplied by our own heat capacities. For 19 oxide and nitride films the median was 0.8 too, but that range was 0.5 to 1.6, and it predicted the changes between one laboratory's films no better than assuming none. In–Zn and In–Ga–Zn oxides read 0.45 to 0.75, and no oxide of Hf or Zr could be checked. Other temperatures are nearly unchecked, and the cold values can be much lower still, as Si₃N₄'s was at 100 K.", "at_300_k_w_per_m_k": 0.711, "along_x_y_and_z_at_300_k_w_per_m_k": [0.698, 0.7, 0.734], "by_temperature_w_per_m_k": {"100 K": 0.341, "150 K": 0.47, "200 K": 0.572, "250 K": 0.651, "300 K": 0.711, "400 K": 0.79, "500 K": 0.837, "600 K": 0.866}}, "dielectric_response": {"method": "Perturbation theory in r²SCAN+rVV10 by our DFT code, on a shifted 2×2×2 mesh, with the ions' part from the harmonic modes at Γ. One soft mode can dominate that part in a cell.", "known_error": "These weren't themselves checked against measurements. In 356 oxide cells both constants were a median 2% above those of a method in VASP, whose static constant erred by about 25% against measured oxides. That one was 1.6 to 1.8 times too high for five of nine films with much La or Zr, and only 0.4 to 0.6 of the four highest measured constants, those of Nb₂O₅, SrTa₂O₆, LaLuO₃ and a bismuth borate.", "electronic_dielectric_constant": 5.08, "static_dielectric_constant": 17.6, "mean_born_charges_e": {"Hf": 4.76, "N": -2.94, "O": -2.49, "Si": 3.38}}, "run_times": ["r²SCAN+rVV10 relaxation, perturbation theory with a field and Allen–Feldman sums in our DFT code (104 atoms): 867 s on 16 vCPUs (AMD EPYC)."]}